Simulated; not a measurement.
{"formula": "Pd3Te2", "space_group": "R32", "property": "electric field gradients and quadrupole couplings", "method": {"name": "r²SCAN", "program": "our DFT code", "known_error": "In our tests on 74 crystals, 83 quadrupole couplings of various elements lay typically 10% from the measured ones, and within 25% four times in five, though small ones can be far off."}, "notes": ["The gradients are for atoms at rest. Vzz is the tensor's principal value of largest size. A coupling is the size of eQVzz/h, for the isotope's tabulated quadrupole moment Q (Stone, IAEA, INDC(NDS)-0833, 2021).", "Spin–orbit coupling is left out, which can move the gradients at and beside Te. In our tests it moved some heavy elements' by next to nothing, and Bi's in Bi₂Se₃ by over half.", "The gradient at Pd is what is left of large parts that cancel. In our repeats of gradients over 0.3 × 10²¹ V/m² that passed our other checks, our DFT code's and VASP's sizes differed by over a quarter at 3 of 36 sites of Pd and 12 of 55 of Pt."], "caution": "Some of these results are doubtful; see the notes after them.", "structure": {"cell": {"a": 6.8, "c": 8.066}, "sites": [["Pd", "9d", 0.2451, 0, 0], ["Te", "6c", 0, 0, 0.2611]], "relaxed_in": "r²SCAN", "starting_structure": "a calculated one from the Open Quantum Materials Database"}, "values": {"sites": {"Pd": {"Vzz_1e21_V_per_m2": 2.0, "asymmetry": 0.27, "Vzz_axis": "at 42° to its shortest bond (to Te)", "isotope": "105Pd", "quadrupole_coupling_size_MHz": 31.9, "highest_NQR_line_MHz": 9.44}, "Te": {"Vzz_1e21_V_per_m2": 1.25, "asymmetry": 0.0}}}, "ground_state": {"method": "r²SCAN", "program": "our DFT code", "energy_above_hull_meV_per_atom": 0, "magnetic_order": "none"}, "notes_on_the_results": {"notes": ["By Löwdin's projections, Pd's d orbitals hold 9.34 electrons, and dxy + dx²−y² − (dxz + dyz)/2 − dz² is 0.00, with z along the axis of Vzz. These counts move charge from anions to cations, so they compare only between sites with like neighbours, and to about 0.03 electron. A positive imbalance makes Vzz more positive, but uneven p orbitals, which aren't counted, often outweigh it.", "At Te, a coarser mesh of k-points may change the gradient by up to a quarter, or by 0.04 × 10²¹ V/m² where it is small."]}, "run_times": {"this_property": ["Our DFT code, r²SCAN single point with electric field gradients (5 atoms, 4,000 k-points): 17 s on 16 vCPUs (AMD EPYC).", "Our DFT code, r²SCAN single point with electric field gradients (5 atoms, 2,048 k-points): 27 s on 4 vCPUs (AMD EPYC).", "Our DFT code, r²SCAN single point (5 atoms, 864 k-points): 18 s on 4 vCPUs (AMD EPYC).", "Together these used 7.5 vCPU-minutes."]}}